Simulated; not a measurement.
{"material": "amorphous HfSiO₄", "defect": "Mo in place of Hf", "method": "These results are calculated by density functional theory, in the hybrid HSE06 unless a key names another functional. The film is modelled by 6 periodic cells, with no surface, which were chosen from 8 for a low energy, a wide gap and few dangling bonds. First the learned potential PET-MAD-S 1.6 quenched them from the melt at about 70 K/ps, with springs to keep hot anions from pairing. r²SCAN then aged each by keeping whichever of over 100 local disturbances lowered it, and r²SCAN+rVV10 relaxed it to zero stress. Plain r²SCAN then relaxed its atoms once more. Each site is a random Hf atom of a cell. The film only relaxes about the defect, and isn't melted or annealed with it, so an impurity that was there during growth may be bonded otherwise. Our plane-wave PAW DFT code relaxed each charge at fixed volume and spin, first in r²SCAN (500 eV) from distorted starts and from the neighbouring charges' structures, and then in HSE06 (450 eV) from the best of those, at Γ. Spin–orbit coupling and zero-point motion are left out. Charged cells have Kumagai and Oba's correction, and vertical levels that of Gake et al., both in our own code, with the film's dielectric constants from perturbation theory in r²SCAN, at Γ in one to three of its cells.", "known_error": "In our tests, mostly on vacancies, H and main-group guests in oxides and nitrides, a site's thermodynamic level in HSE06 moved by 0.05 eV in VASP at the same structures (root mean square), by 0.2 in a cell four times as large, and by 0.2 with 60% more starts, which moved a mean of six sites by 0.1. Most hardly moved, and a few by 1 eV or more. Those starts moved HSE06's vertical levels by 0.4 eV, and formation energies in both HSE06 and r²SCAN by 0.2, apart from two sites in Si₃N₄. Where we compared them, HSE06's gaps of such cells lay from about 1.5 eV under measured ones (SiO₂ and AlN) to about 1 over (Nb₂O₅), so whether a level near an edge is in a real film's gap isn't settled.", "check_against_measurements": "In HSE06, eleven vertical levels in amorphous oxides were 0.9 eV from measured absorption, photoemission and detrapping energies (root mean square), which misses our bar of 0.6, though an absorption also has the attraction that these leave out. The error in a change was 1.2 eV, against 2.1 for predicting none. HSE06's thermodynamic levels in two silicate glasses failed against redox potentials in melts: under 80% of pairs were in order, and changes were worse than predicting none. A melt compensates each charge and these cells don't, and the errors follow the defect's charge, by about 1 eV for each unit.", "definitions": "A level is the Fermi level at which two relaxed charges are equal in energy, whatever barrier lies between them. A vertical level keeps the atoms of its first charge, and has no attraction between electron and hole. Each method's edges are its own highest filled and lowest empty levels of the same cell with nothing added. They can be tail states, and they and the film's own traps can lie on the miscoordinated atoms that a fast quench leaves. U is the level at which a charge gains an electron less that at which it loses one. It is given only at sites where every carrier is on or beside the defect, and the spin on the Mo changes in both steps with no bond between anions made or broken, so its mean needn't be the difference of the mean levels. A carrier counts as spread if under about half of it lies in a sphere of 15 atoms' volume. So small a cell can't hold a shallow, hydrogen-like state. A state with no unpaired electron is spin-restricted. Each method has its own state of each charge, which is the lowest that it found, except that one with a spread carrier has to be 0.7 eV lower to count, and one with a carrier trapped elsewhere 0.5 eV. Charges that weren't tried can be lower, as the film itself can trap further carriers. A bond is any contact within 0.45 Å of the covalent radii's sum that no third atom bridges at over 80°. Formation energies have the Fermi level at the method's own valence edge, and exchange atoms with bcc Mo and hcp Hf. They leave out what the glass itself gained, where undoing the defect shows a gain. If the Mo held all the change, its formal valence would be the charge plus 4. An atom's spin or share is that in its Voronoi cell.", "charges_tried": ["+2", "+1", "0", "−1"], "site": "4 of 6", "place_angstrom": [6.62, 8.73, 2.95], "bonds_of_the_Hf_that_was_there_in_r2scan": "O at 2.00, O at 2.05, O at 2.13, O at 2.14, O at 2.22, O at 2.28, O at 2.28 Å", "the_host_cells_atoms_by_number_of_bonds_in_r2scan": {"Hf": {"5": 4, "6": 9, "7": 5}, "O": {"2": 37, "3": 33, "4": 2}, "Si": {"4": 18}}, "structure_before_relaxing_made_from_the_r2scan_host": {"lattice_angstrom": [[11.671, 0.136, -0.065], [0.136, 11.793, 0.113], [-0.066, 0.114, 11.023]], "positions_angstrom": {"Hf1": [11.41, 11.2, 8.56], "Hf2": [4.65, 9.94, 5.41], "Hf3": [5.67, 0.86, 3.98], "Hf4": [9.27, 8.8, 1.05], "Hf5": [10.23, 3.2, 1.16], "Hf6": [3.83, 8.27, 1.97], "Hf7": [5.29, 6.45, 5.55], "Hf8": [5.61, 5.52, 9.22], "Hf9": [6.31, 8.98, 8.08], "Hf10": [10.28, 2.3, 8.36], "Hf11": [6.39, 11.01, 0.47], "Hf12": [8.24, 10.66, 5.15], "Hf13": [5.71, 2.35, 0.66], "Hf14": [7.97, 11.83, 8.65], "Hf15": [9.15, 7.39, 5.7], "Hf16": [7.79, 4.68, 6.71], "Hf17": [9.25, 2.15, 4.93], "O18": [7.54, 10.64, 6.95], "O19": [0.67, 1.09, 8.43], "O20": [11.48, 3.58, 7.49], "O21": [1.17, 6.86, 9.68], "O22": [1.81, 2.32, 6.34], "O23": [0.93, 4.69, 5.54], "O24": [10.71, 7.82, 8.32], "O25": [3.38, 10.98, 4.02], "O26": [9.76, 3.53, 10.1], "O27": [8.96, 8.13, 10.3], "O28": [9.8, 1.26, 1.34], "O29": [9.29, 5.88, 3.7], "O30": [0.27, 10.84, 6.74], "O31": [4.72, 10.29, 7.57], "O32": [9.98, 5.2, 1.3], "O33": [6.14, 0.87, 2.03], "O34": [3.28, 0.73, 7.89], "O35": [2.2, 9.01, 2.75], "O36": [5.1, 0.8, 10.74], "O37": [0.75, 9.47, 9.25], "O38": [7.55, 3.04, 0.27], "O39": [1.28, 7.79, 7.23], "O40": [2.63, 3.85, 2.88], "O41": [7.49, 4.55, 8.91], "O42": [5.82, 8.44, 6.19], "O43": [0.48, 3.04, 1.47], "O44": [7.77, 3.82, 4.8], "O45": [8.24, 8.19, 7.69], "O46": [6.71, 10.28, 9.63], "O47": [8.19, 11.91, 10.83], "O48": [2.85, 3.02, 0.34], "O49": [10.01, 11.86, 4.85], "O50": [3.21, 7.4, 0.32], "O51": [4.95, 3.49, 9.88], "O52": [6.02, 0.78, 8.04], "O53": [11.15, 2.63, 5.03], "O54": [9.58, 10.19, 8.83], "O55": [1.72, 5.28, 0.78], "O56": [2.62, 9.2, 5.48], "O57": [9.0, 2.96, 6.75], "O58": [11.02, 7.04, 5.2], "O59": [4.76, 8.36, 3.94], "O60": [8.16, 2.05, 8.95], "O61": [5.77, 5.23, 7.15], "O62": [3.35, 5.34, 9.81], "O63": [4.64, 2.51, 4.15], "O64": [10.49, 0.72, 9.95], "O65": [5.55, 7.44, 8.97], "O66": [5.17, 9.63, 1.46], "O67": [9.67, 0.57, 7.51], "O68": [6.45, 5.68, 0.0], "O69": [5.45, 6.95, 2.13], "O70": [7.2, 4.95, 2.42], "O71": [1.85, 6.92, 4.72], "O72": [10.32, 10.45, 0.78], "O73": [4.59, 5.15, 4.21], "O74": [0.56, 10.4, 4.23], "O75": [7.75, 9.99, 1.79], "O76": [9.26, 3.27, 3.03], "O77": [0.17, 5.55, 3.18], "O78": [9.28, 5.81, 6.89], "O79": [6.27, 10.54, 4.17], "O80": [7.31, 6.32, 5.37], "O81": [7.77, 7.42, 1.72], "O82": [2.49, 3.04, 8.75], "O83": [10.49, 7.73, 2.14], "O84": [10.0, 9.55, 5.61], "O85": [8.04, 8.71, 4.37], "O86": [7.51, 0.94, 4.7], "O87": [4.97, 3.69, 1.9], "O88": [4.8, 0.22, 5.76], "O89": [3.67, 6.99, 6.59], "Si90": [9.37, 8.56, 8.81], "Si91": [6.72, 6.18, 1.47], "Si92": [3.33, 3.66, 9.94], "Si93": [0.61, 7.98, 8.66], "Si94": [10.43, 6.18, 2.49], "Si95": [9.82, 11.92, 0.34], "Si96": [11.12, 10.73, 5.34], "Si97": [4.7, 0.16, 7.4], "Si98": [4.22, 3.85, 3.33], "Si99": [2.11, 9.98, 4.02], "Si100": [0.49, 3.26, 6.1], "Si101": [2.05, 1.76, 7.84], "Si102": [0.53, 5.99, 4.7], "Si103": [2.3, 6.34, 10.68], "Si104": [8.12, 3.38, 9.85], "Si105": [1.89, 3.8, 1.45], "Si106": [8.33, 4.56, 3.47], "Si107": [2.34, 7.66, 6.06], "Mo108": [6.62, 8.73, 2.95]}}, "gap_in_hse06_ev": 5.93, "gap_in_r2scan_ev": 4.77, "levels": [{"charges": "+2/+1", "above_valence_edge_in_hse06_ev": 2.09, "below_conduction_edge_in_hse06_ev": 3.85, "above_valence_edge_in_r2scan_ev": 1.49}, {"charges": "+1/0", "above_valence_edge_in_hse06_ev": 2.57, "below_conduction_edge_in_hse06_ev": 3.37, "above_valence_edge_in_r2scan_ev": 1.88}, {"charges": "0/−1", "above_valence_edge_in_hse06_ev": 3.49, "below_conduction_edge_in_hse06_ev": 2.44, "above_valence_edge_in_r2scan_ev": 2.76}], "vertical_levels": [{"from_charge": "+2", "to_charge": "+1", "above_valence_edge_in_hse06_ev": 3.33, "below_conduction_edge_in_hse06_ev": 2.61}, {"from_charge": "+1", "to_charge": "+2", "above_valence_edge_in_hse06_ev": 0.83, "below_conduction_edge_in_hse06_ev": 5.11}, {"from_charge": "+1", "to_charge": "0", "above_valence_edge_in_hse06_ev": 4.48, "below_conduction_edge_in_hse06_ev": 1.45}, {"from_charge": "0", "to_charge": "+1", "above_valence_edge_in_hse06_ev": 1.24, "below_conduction_edge_in_hse06_ev": 4.69}, {"from_charge": "0", "to_charge": "−1", "above_valence_edge_in_hse06_ev": 5.07, "below_conduction_edge_in_hse06_ev": 0.86}, {"from_charge": "−1", "to_charge": "0", "above_valence_edge_in_hse06_ev": 2.16, "below_conduction_edge_in_hse06_ev": 3.78}], "u_by_charge_in_hse06_ev": {"+1": 0.48, "0": 0.93}, "states_in_hse06": [{"charge": "+2", "unpaired_electrons": 0, "lowest_of_the_charges_tried_at_fermi_levels": "below 2.09 eV", "formation_energy_in_r2scan_ev": 2.08, "correction_included_in_hse06_ev": 0.45, "bonds_of_the_added_Mo": "O at 1.72, O at 1.80, O at 1.82, O at 1.92, O at 2.16, O at 2.21 Å", "unpaired_electrons_tried_in_either_method": [0], "starts": {"HSE06": 1, "r²SCAN": 9}, "largest_force_ev_per_angstrom": 0.043, "relaxed_positions_of_atoms_that_moved_over_0.15_angstrom": {"Hf6": [3.89, 8.21, 1.73], "Hf7": [5.35, 6.38, 5.72], "Hf13": [5.37, 2.29, 0.53], "Hf15": [9.21, 7.33, 5.87], "O21": [1.03, 6.77, 9.62], "O26": [9.64, 3.47, 10.23], "O33": [5.91, 0.91, 1.97], "O35": [2.34, 8.85, 2.74], "O36": [5.0, 0.73, 10.63], "O38": [7.22, 2.87, 0.19], "O43": [0.59, 3.08, 1.38], "O48": [3.06, 3.1, 0.38], "O50": [3.11, 7.58, 0.04], "O51": [4.84, 3.44, 9.69], "O56": [2.78, 9.07, 5.44], "O59": [5.16, 8.41, 3.66], "O61": [5.8, 5.08, 7.17], "O66": [5.35, 9.55, 1.38], "O68": [6.17, 5.42, 0.08], "O69": [4.8, 6.5, 2.0], "O70": [7.15, 5.13, 2.54], "O74": [0.62, 10.23, 4.23], "O75": [7.76, 10.19, 1.93], "O80": [7.38, 6.34, 5.55], "O81": [7.44, 7.71, 1.93], "O82": [2.27, 3.02, 8.85], "O83": [10.34, 7.75, 2.17], "O87": [5.04, 3.93, 1.98], "O89": [3.67, 6.85, 6.68], "Si91": [5.85, 5.36, 1.63], "Si99": [2.17, 9.83, 4.0], "Mo108": [6.76, 8.92, 2.96]}}, {"charge": "+1", "unpaired_electrons": 1, "carriers": "on or beside the defect", "lowest_of_the_charges_tried_at_fermi_levels": "above 2.09 eV and below 2.57 eV", "formation_energy_in_r2scan_ev": 3.57, "correction_included_in_hse06_ev": 0.06, "bonds_of_the_added_Mo": "O at 1.73, O at 1.94, O at 1.95, O at 1.99, O at 2.15, O at 2.19 Å", "atoms_with_most_spin": [{"atom": "Mo108", "spin": 0.77}], "other_minima": [{"uncorrected_energy_over_this_in_hse06_ev": 0.14, "unpaired_electrons": 1}], "unpaired_electrons_tried_in_either_method": [1], "starts": {"HSE06": 2, "r²SCAN": 10}, "largest_force_ev_per_angstrom": 0.019, "relaxed_positions_of_atoms_that_moved_over_0.15_angstrom": {"Hf6": [3.91, 8.19, 1.85], "Hf13": [5.39, 2.27, 0.52], "O26": [9.63, 3.47, 10.21], "O33": [5.93, 0.9, 1.96], "O35": [2.3, 8.83, 2.77], "O36": [5.03, 0.71, 10.63], "O38": [7.23, 2.87, 0.18], "O43": [0.6, 3.02, 1.35], "O48": [3.07, 3.06, 0.36], "O50": [3.16, 7.53, 0.15], "O51": [4.85, 3.43, 9.67], "O56": [2.73, 9.1, 5.48], "O59": [5.04, 8.4, 3.8], "O66": [5.33, 9.53, 1.4], "O68": [6.15, 5.4, 0.06], "O69": [4.91, 6.51, 2.07], "O74": [0.6, 10.23, 4.24], "O75": [7.8, 10.2, 1.92], "O81": [7.54, 7.71, 1.92], "O82": [2.28, 3.02, 8.84], "O87": [5.04, 3.92, 1.97], "Si91": [5.88, 5.34, 1.61], "Si99": [2.15, 9.82, 4.02], "Mo108": [6.7, 8.86, 2.91]}}, {"charge": "0", "unpaired_electrons": 2, "carriers": "on or beside the defect", "lowest_of_the_charges_tried_at_fermi_levels": "above 2.57 eV and below 3.49 eV", "formation_energy_in_r2scan_ev": 5.45, "bonds_of_the_added_Mo": "O at 1.90, O at 1.95, O at 1.95, O at 2.08, O at 2.10, O at 2.28 Å", "atoms_with_most_spin": [{"atom": "Mo108", "spin": 1.59}], "other_minima": [{"uncorrected_energy_over_this_in_hse06_ev": 0.2, "unpaired_electrons": 2}], "unpaired_electrons_tried_in_either_method": [0, 2], "starts": {"HSE06": 2, "r²SCAN": 13}, "largest_force_ev_per_angstrom": 0.03, "relaxed_positions_of_atoms_that_moved_over_0.15_angstrom": {"Hf4": [9.13, 8.75, 1.03], "Hf6": [3.89, 8.22, 1.83], "O50": [3.09, 7.59, 0.12], "O59": [4.92, 8.48, 3.76], "O69": [5.02, 6.59, 1.9], "O81": [7.44, 7.55, 1.74], "Si91": [6.51, 6.19, 1.51], "Mo108": [6.65, 9.01, 3.03]}}, {"charge": "−1", "unpaired_electrons": 3, "carriers": "on or beside the defect", "lowest_of_the_charges_tried_at_fermi_levels": "above 3.49 eV", "formation_energy_in_r2scan_ev": 8.21, "correction_included_in_hse06_ev": 0.27, "bonds_of_the_added_Mo": "O at 2.02, O at 2.04, O at 2.09, O at 2.13, O at 2.19, O at 2.19 Å", "atoms_with_most_spin": [{"atom": "Mo108", "spin": 2.35}], "unpaired_electrons_tried_in_either_method": [1, 3], "starts": {"HSE06": 1, "r²SCAN": 13}, "largest_force_ev_per_angstrom": 0.019, "relaxed_positions_of_atoms_that_moved_over_0.15_angstrom": {"O35": [2.24, 8.86, 2.79], "O50": [3.1, 7.57, 0.24], "O59": [4.83, 8.2, 3.98], "O69": [5.06, 6.55, 1.89], "O81": [7.46, 7.53, 1.66], "Si91": [6.55, 6.18, 1.44], "Mo108": [6.62, 8.97, 2.99]}}]}